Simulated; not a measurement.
{"formula": "MnCoNiSn", "space_group": "F-43m", "property": "magnetic ground state among collinear orders", "method": {"name": "r²SCAN", "program": "dft", "known_error": "On metals of V to Ni other than oxides and halides in our tests, it told rightly whether a magnet has a net moment or is an antiferromagnet in 82 of 96, made strong magnets' net moments 14% too large on average, and gave moments to 13 of 22 that have no magnetic order. Its competing phases and elements may have used any of our builds. Put on one zero, their energies agreed within 0.13 meV per atom in nine of ten, but about one magnetic run in fifty ended in another state."}, "notes": ["The moments are spins alone, and a site's is that within a sphere whose radius is about 0.4 of its atom's shortest bond.", "The values with spin–orbit coupling rest on a further run, with no atom moved and the spins started along c. All the others leave it out.", "The polarisation is averaged over about 0.1 eV.", "Moments that are too large can reverse the polarisation's sign, as they do in iron.", "In our tests r²SCAN made most magnetic metals' net moments too large, a few by over half. A weak moment can be several times too large, and even a large one may not be real."], "caution": "Some of these results are doubtful; see the notes after them.", "structure": {"cell": {"a": 6.037}, "sites": [["Mn", "4a", 0, 0, 0], ["Co", "4c", 0.25, 0.25, 0.25], ["Ni", "4d", 0.75, 0.75, 0.75], ["Sn", "4b", 0.5, 0.5, 0.5]], "relaxed_in": "r²SCAN", "starting_structure": "a calculated one from the Alexandria database"}, "values": {"magnetic_order": "ferromagnetic", "kind_of_order_is_decided_in_this_method": true, "net_moment_μB_per_formula_unit": 5.97, "magnetisation_T": 1.26, "site_moments_μB": {"Mn": 3.79, "Co": 1.59, "Ni": 0.65}, "spin_polarisation_at_fermi_level_percent": 40, "with_spin_orbit": {"sizes_of_spin_moments_μB": {"Mn": 3.79, "Co": 1.59, "Ni": 0.65}, "net_spin_moment_μB_per_formula_unit": 5.96}, "without_it_on_the_same_k_points": {"sizes_of_spin_moments_μB": {"Mn": 3.79, "Co": 1.59, "Ni": 0.65}, "net_spin_moment_μB_per_formula_unit": 5.96}, "list_of_orders": [{"order": "parallel spins", "energy_meV_per_magnetic_atom": 0}, {"order": "spins opposed in 1/4 of the Co–Mn pairs at 2.61 Å, none of the Mn–Mn pairs at 4.27 Å and half of the Co–Co pairs at 4.27 Å", "energy_meV_per_magnetic_atom": 46}, {"order": "spins opposed in 1/4 of the Co–Mn pairs at 2.61 Å, half of the Mn–Mn pairs at 4.27 Å and none of the Co–Co pairs at 4.27 Å", "energy_meV_per_magnetic_atom": 67}, {"order": "Co opposed to Mn (spins opposed in all of the Co–Mn pairs at 2.61 Å, none of the Mn–Mn pairs at 4.27 Å and none of the Co–Co pairs at 4.27 Å)", "energy_meV_per_magnetic_atom": 201}]}, "measured": ["Measured: saturation moment per atom 1.2 μB (5 K, magnetisation isotherm to 50 kOe)."], "ground_state": {"method": "r²SCAN", "program": "dft", "energy_above_hull_meV_per_atom": 0}, "notes_on_the_results": {"notes": ["By their coarse meshes of k-points, the list's energies can be several meV off.", "The crystal's relaxation began in space group I-4m2 with 4 atoms in the primitive cell, and ended within 0.03 Å of the higher symmetry of space group F-43m.", "This is the lowest state found from ten collinear starts. The list's distances and energies, per Mn or Co or Ni atom, are from rougher runs with fewer k-points, on the structure relaxed from parallel spins. With the two compared states relaxed and with the full k-points, the best other state of short period (spins opposed in 1/4 of the Co–Mn pairs at 2.61 Å, half of Mn–Mn at 4.27 Å and half of Co–Co at 4.27 Å) lies 103 meV per Mn or Co or Ni atom higher. An order that turns over less often, as with two layers up and two down, or unevenly, as with one spin in four, lies closer to parallel spins, at +46 meV per Mn or Co or Ni atom with the full k-points, but isn't counted as the best other state. At least one more order whose period is longer than the shortest in its direction lies closer too, and isn't counted either. The list leaves out further states, from +91 up.", "The minority spin has a gap of 0.25 eV, with the Fermi level within 0.05 eV of its upper edge."]}}